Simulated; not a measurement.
{"subject": "Diffusion of one Ir adatom at a B step (with a triangular microfacet) of Ir(111)", "series": ["Adatoms at a B step (with a triangular microfacet) of Ir(111), in which the adatom changes", "Ir adatoms at a B step (with a triangular microfacet) of metals' close-packed faces, in which the substrate's metal changes", "Metals' own adatoms at a B step (with a triangular microfacet) of metals' close-packed faces, in which the metal changes"], "substrate": "The cell has Ir₉₆ and one adatom, in 10.84 × 12.72 Å at 90°, and is 24.9 Å high. It was cut from the fcc crystal (a = 3.834 Å in r²SCAN+rVV10), with close-packed rows along x, and its lowest 48 atoms are held. The slab is the vicinal (3 3 2) face, whose straight steps have no kinks and lie only five or six rows apart. The clean slab was relaxed in each semilocal method, also from one random shake, which found nothing lower by over 0.02 eV. No other reconstruction was tried, whatever the real face does.", "method": {"r²SCAN+rVV10": "Plane-wave PAW in the DFT code, with a cutoff of 570 eV (the middle of a smooth one), 3 × 3 k-points centred on Γ, Gaussian smearing of 0.15 eV extrapolated to zero, and a dipole correction. Spin is collinear, with a free moment. Each site and saddle is converged to 0.03 eV/Å on DFT's own forces, and each saddle's DFT curvature along its path is negative or nearly zero, unless a doubt says otherwise. Forces had an SCF tolerance of 1e-6 eV an atom, which is looser than the default. Each energy had the default, and the program's search for lower electronic states.", "PBEsol": "Converged in the same way at its own lattice constant (-0.1%), with a cutoff of 420 eV. Its points began at r²SCAN+rVV10's, and it had no search of its own for other sites or paths.", "RPBE": "Converged in the same way at its own lattice constant (+1.4%), with a cutoff of 420 eV. Its points began at r²SCAN+rVV10's, and it had no search of its own for other sites or paths.", "search": "The learned potential PET-MAD-S v1.6.0, corrected to this case's 35 r²SCAN+rVV10 points, proposed the structures. From 19 unlike places it found 8 sites and traced 4 paths between sites, and 3 exchanges with one surface atom, of which DFT followed the lowest if it came within about 0.6 eV of the hops. Every energy here is DFT's, but which sites a saddle joins, and the stability of each point in other directions, rest on that corrected potential.", "left_out": "The energies have no zero-point or thermal part, and no spin–orbit coupling. The cell is neutral, and the surface has no defects but those named."}, "known_errors": ["Against 5 measured barriers along steps, r²SCAN+rVV10's median error is 35% (0.27 eV), and against 10 measured Ehrlich–Schwoebel barriers it is 0.15 eV (120% of their mean size), with 0.68 eV the worst. PBEsol's are 39% and 136%, and RPBE's 30% and 98%. Always guessing the median measured value would err by 18% and 0.05 eV (44%), so both miss our marks. It was noticed afterwards that one measured descent probably counts from a trap at the step's brink. Counted so, r²SCAN+rVV10's median error falls to 0.10 eV (85%), which still misses. Real steps have kinks, at which descent can be easier. On flat faces, mostly of metals, r²SCAN+rVV10's barriers have a median error of 26% against 87 measurements, which misses our mark of 20%.", "Against 26 measured adsorption energies of metal atoms, nearly all on metals, r²SCAN+rVV10's median error is 26% (0.53 eV; always guessing the measured median gives 15%), and it binds too strongly in 21. That misses our mark of 10%.", "A harder search from other starts, begun on another potential, was made for 7 random cases of this sort (1 slower one had not ended, and may do worse). It changed none of 27 barriers by over 0.03 eV, and 1 more had a value in only one of the searches. Rearranged structures are only met by chance, and it met one over 0.1 eV below the usual search's lowest in none of those cases.", "In 4 random cases at steps, one more layer with a finer k-mesh and more vacuum changed barriers by a mean of 0.02 eV (4% of their mean size) and at most 0.05 eV, and adsorption energies by a mean of 0.01 eV (1% or less of their mean size) and at most 0.01 eV. It changed one case's Ehrlich–Schwoebel barriers by more, from +0.09 to -0.06 eV by a hop, and from -0.07 to -0.16 by exchange. Wider terraces weren't tried. "], "meanings": "An adsorption energy is from the clean slab and the free atom, and is negative where the atom binds. The terrace's hop runs along the step, between the first and second rows behind the edge's own. A barrier for descending counts from the lowest site at the brink, or from the terrace's if the brink has none. An Ehrlich–Schwoebel barrier is the descent's saddle less that of the terrace's hop. In an exchange the adatom takes the place of an atom of the edge, and pushes it out to the step's foot. Exchange on the terrace and along the foot isn't covered, though on some (100) faces it is the terrace's easier move.", "doubts": ["Some of these results are doubtful; see the notes after them."], "energies_eV": {"barrier for hopping on the terrace": {"r²SCAN+rVV10": 0.363, "PBEsol": 0.405, "RPBE": 0.373}, "barrier for hopping along the step's foot": {"r²SCAN+rVV10": 1.029, "PBEsol": 1.027, "RPBE": 0.879}, "barrier for descending by a hop": {"r²SCAN+rVV10": 0.388, "PBEsol": 0.41, "RPBE": 0.377}, "Ehrlich–Schwoebel barrier, by a hop": {"r²SCAN+rVV10": -0.202, "PBEsol": -0.255, "RPBE": -0.274}, "barrier for descending by exchange": {"r²SCAN+rVV10": 0.552, "PBEsol": 0.584, "RPBE": 0.632}, "Ehrlich–Schwoebel barrier, by exchange": {"r²SCAN+rVV10": -0.038, "PBEsol": -0.081, "RPBE": -0.019}, "energy at the step's foot, from the terrace": {"r²SCAN+rVV10": -1.239, "PBEsol": -1.296, "RPBE": -0.972}, "adsorption energy at the step's foot": {"r²SCAN+rVV10": -6.666, "PBEsol": -7.442, "RPBE": -5.719}}, "agreement_between_methods": ["The barrier for hopping along the step's foot spans 0.150 eV among these 3 methods, or 15% of their mean size.", "The adsorption energy at the step's foot spans 1.723 eV among these 3 methods, or 26% of their mean size.", "Of descent by a hop and descent by exchange, descent by a hop is lower in r²SCAN+rVV10, PBEsol and RPBE.", "They agree on the sign of each energy that more than one of them gives."], "rates_per_second": {"about": "At 25, 100, 250 and 400 °C, for crossing one copy of that saddle from the site that its barrier counts from, by transition-state theory with no tunnelling or recrossing. Every method takes r²SCAN+rVV10's prefactors, which treat the adatom alone, on a held slab, as a quantum harmonic oscillator. The prefactors haven't been checked against measurements, and an error of 0.1 eV in a barrier changes a rate 49-fold at 25 °C and 5.6-fold at 400 °C.", "hopping on the terrace": {"prefactor": "2.3e12, 2.3e12, 2.3e12, 2.3e12 (from vibrations of 2.6, 2.7 and 4.9 THz at the site, and 3.0 and 5.0 THz across the saddle)", "r²SCAN+rVV10": "1.7e6, 2.9e7, 7.4e8, 4.5e9", "PBEsol": "3.3e5, 7.9e6, 2.9e8, 2.2e9", "RPBE": "1.2e6, 2.1e7, 5.9e8, 3.8e9", "fastest_over_slowest": "5.1, 3.7, 2.5, 2.1"}, "hopping along the step's foot": {"prefactor": "1.2e12, 1.2e12, 1.2e12, 1.2e12 (from vibrations of 1.4, 2.8 and 4.8 THz at the site, and 3.6 and 4.4 THz across the saddle)", "r²SCAN+rVV10": "4.7e-6, 1.5e-2, 1.4e2, 2.3e4", "PBEsol": "5.1e-6, 1.6e-2, 1.5e2, 2.4e4", "RPBE": "1.6e-3, 1.6e0, 4.0e3, 3.1e5", "fastest_over_slowest": "3.4e2, 1.1e2, 28, 13"}, "descending by a hop": {"prefactor": "1.7e12, 1.7e12, 1.7e12, 1.7e12 (from vibrations of 1.9, 2.9 and 5.2 THz at the site, and 3.5 and 4.9 THz across the saddle)", "r²SCAN+rVV10": "4.6e5, 9.5e6, 3.0e8, 2.1e9", "PBEsol": "1.9e5, 4.8e6, 1.9e8, 1.4e9", "RPBE": "7.0e5, 1.3e7, 3.9e8, 2.5e9", "fastest_over_slowest": "3.6, 2.8, 2.1, 1.8"}, "descending by exchange": {"prefactor": "2.3e12, 2.3e12, 2.3e12, 2.3e12 (assumed to be that for hopping on the terrace, so these rates may be tenfold off or more)", "r²SCAN+rVV10": "1.1e3, 8.2e4, 1.1e7, 1.7e8", "PBEsol": "3.1e2, 3.0e4, 5.5e6, 9.9e7", "RPBE": "4.9e1, 6.8e3, 1.9e6, 4.3e7", "fastest_over_slowest": "23, 12, 5.9, 4"}}, "sites_and_saddles_in_r²SCAN+rVV10": {"terrace site": {"nearest_neighbours_A": "3 Ir at 2.45", "distance_beyond_the_edge's_row_A": -3.8, "height_over_the_edge's_row_A": 1.9, "most_displaced_atom_of_the_slab": "Ir, by 0.15 Å", "adatom's_Bader_charge_e": -0.05, "adatom's_Hirshfeld_moment_muB": 1.0, "cell's_moment_muB": 2.54, "change_in_the_work_function_eV": -0.35, "atoms_around_the_adatom_A": "Ir 0.00 0.00 0.00; Ir 1.46 -0.50 -1.90; Ir -1.46 -0.50 -1.90; Ir 0.00 1.96 -1.47; Ir 0.00 -2.77 -2.36; Ir 2.73 1.86 -1.56; Ir -2.73 1.86 -1.56; Ir 0.00 0.70 -3.96"}, "saddle on the terrace": {"energy_over_the_terrace_site_eV": 0.363, "nearest_neighbours_A": "2 Ir at 2.40", "distance_beyond_the_edge's_row_A": -3.38, "height_over_the_edge's_row_A": 1.97, "most_displaced_atom_of_the_slab": "Ir, by 0.15 Å", "adatom's_Bader_charge_e": -0.04, "adatom's_Hirshfeld_moment_muB": 1.27, "cell's_moment_muB": 2.39, "change_in_the_work_function_eV": -0.38, "adatom's_rough_share_of_the_motion_along_the_path": 0.94, "atoms_around_the_adatom_A": "Ir 0.00 0.00 0.00; Ir -0.75 1.57 -1.65; Ir 0.75 -0.93 -2.09; Ir 1.99 1.43 -1.65; Ir -2.03 -0.82 -2.04; Ir 0.67 3.72 -1.34; Ir 3.41 -0.83 -2.10; Ir -0.70 -3.17 -2.51; Ir -3.43 1.46 -1.71; Ir -0.70 0.30 -4.11"}, "site at the brink": {"energy_over_the_terrace_site_eV": -0.227, "nearest_neighbours_A": "2 Ir at 2.42, 1 Ir at 2.59", "distance_beyond_the_edge's_row_A": -0.42, "height_over_the_edge's_row_A": 1.95, "most_displaced_atom_of_the_slab": "Ir, by 0.11 Å", "adatom's_Bader_charge_e": -0.11, "adatom's_Hirshfeld_moment_muB": 0.72, "cell's_moment_muB": 1.04, "change_in_the_work_function_eV": -0.38, "atoms_around_the_adatom_A": "Ir 0.00 0.00 0.00; Ir 1.45 0.74 -1.79; Ir -1.45 0.74 -1.79; Ir 0.00 -1.48 -2.12; Ir 2.75 -1.50 -2.21; Ir -2.75 -1.50 -2.21"}, "saddle of the descent by a hop": {"energy_over_the_terrace_site_eV": 0.161, "nearest_neighbours_A": "2 Ir at 2.35", "distance_beyond_the_edge's_row_A": 1.41, "height_over_the_edge's_row_A": 1.26, "most_displaced_atom_of_the_slab": "Ir, by 0.15 Å", "adatom's_Bader_charge_e": -0.11, "adatom's_Hirshfeld_moment_muB": 0.77, "cell's_moment_muB": 1.14, "change_in_the_work_function_eV": -0.19, "adatom's_rough_share_of_the_motion_along_the_path": 0.97, "atoms_around_the_adatom_A": "Ir 0.00 0.00 0.00; Ir -1.49 -1.12 -1.43; Ir 1.49 -1.12 -1.43; Ir 0.00 0.14 -3.35; Ir 0.00 -3.39 -1.83; Ir -1.35 2.46 -3.03; Ir 1.35 2.46 -3.03"}, "saddle of the descent by exchange": {"energy_over_the_terrace_site_eV": 0.325, "nearest_neighbours_A": "1 Ir at 2.38, 2 Ir at 2.44", "distance_beyond_the_edge's_row_A": -0.96, "height_over_the_edge's_row_A": 1.48, "most_displaced_atom_of_the_slab": "Ir, by 0.87 Å", "adatom's_Bader_charge_e": -0.08, "adatom's_Hirshfeld_moment_muB": 0.66, "cell's_moment_muB": 1.69, "change_in_the_work_function_eV": -0.14, "adatom's_rough_share_of_the_motion_along_the_path": 0.32, "atoms_around_the_adatom_A": "Ir 0.00 0.00 0.00; Ir 0.00 2.06 -1.19; Ir 1.47 -1.09 -1.62; Ir -1.47 -1.09 -1.62; Ir 2.63 1.24 -1.27; Ir -2.63 1.24 -1.27; Ir 0.00 0.16 -3.60; Ir 0.00 -3.32 -2.04"}, "site at the step's foot": {"energy_over_the_terrace_site_eV": -1.239, "nearest_neighbours_A": "1 Ir at 2.52, 2 Ir at 2.60, 1 Ir at 2.65, 1 Ir at 2.66", "distance_beyond_the_edge's_row_A": 2.31, "height_over_the_edge's_row_A": -0.03, "most_displaced_atom_of_the_slab": "Ir, by 0.11 Å", "adatom's_Bader_charge_e": -0.08, "adatom's_Hirshfeld_moment_muB": 0.16, "cell's_moment_muB": 0.56, "change_in_the_work_function_eV": -0.06, "atoms_around_the_adatom_A": "Ir 0.00 0.00 0.00; Ir 0.00 -1.00 -2.31; Ir 1.35 -2.19 -0.36; Ir -1.36 -2.19 -0.36; Ir 1.36 1.33 -1.85; Ir -1.37 1.33 -1.85; Ir 2.74 -0.97 -2.25; Ir -2.75 -0.97 -2.25; Ir 0.00 3.64 -1.50"}, "saddle along the step's foot": {"energy_over_the_terrace_site_eV": -0.21, "nearest_neighbours_A": "1 Ir at 2.40, 1 Ir at 2.42, 2 Ir at 2.76", "distance_beyond_the_edge's_row_A": 2.3, "height_over_the_edge's_row_A": -0.01, "most_displaced_atom_of_the_slab": "Ir, by 0.12 Å", "adatom's_Bader_charge_e": -0.03, "adatom's_Hirshfeld_moment_muB": 0.8, "cell's_moment_muB": 1.54, "change_in_the_work_function_eV": -0.1, "adatom's_rough_share_of_the_motion_along_the_path": 0.97, "atoms_around_the_adatom_A": "Ir 0.00 0.00 0.00; Ir 0.00 -2.38 -0.34; Ir 0.00 1.42 -1.96; Ir 1.36 -0.95 -2.21; Ir -1.36 -0.95 -2.21; Ir -2.73 -2.28 -0.36; Ir 2.73 -2.28 -0.36; Ir -2.73 1.36 -1.94; Ir 2.73 1.36 -1.94; Ir -1.37 3.65 -1.55; Ir 1.37 3.65 -1.55"}}, "clean_surface": {"work_function_eV": {"r²SCAN+rVV10": 5.41, "PBEsol": 5.41, "RPBE": 5.15}}, "free_atom": {"moment_muB": {"r²SCAN+rVV10": 3.0, "PBEsol": 3.0, "RPBE": 3.0}}, "notes_on_the_results": {"doubts": ["For the clean slab, the program warned in r²SCAN+rVV10 that it couldn't rule out a lower magnetic state."]}, "run_times": ["r²SCAN+rVV10 relaxation of a bulk metal in the DFT code (1 atoms): 12 s on 8 vCPUs (AMD EPYC).", "r²SCAN+rVV10 relaxation of a clean slab (96 atoms): 2,454 s on 16 vCPUs (AMD EPYC).", "search for sites and paths on the learned potential PET-MAD-S v1.6.0 (97 atoms): 269 s on 8 vCPUs (Intel Xeon).", "r²SCAN+rVV10 single points that steer the search in the DFT code, 10 runs (97 atoms): 255 to 550 s each on 16 vCPUs (AMD EPYC).", "search for sites and paths on the learned potential PET-MAD-S v1.6.0, corrected to the DFT points so far, 6 runs (97 atoms): 180 to 906 s each on 8 vCPUs (AMD EPYC, Intel Xeon).", "r²SCAN+rVV10 points that settle a minimum, and its search for lower states, in the DFT code, 3 runs (97 atoms): 1,423 to 2,175 s each on 16 vCPUs (AMD EPYC).", "r²SCAN+rVV10 points that settle a saddle, and its search for lower states, in the DFT code, 4 runs (97 atoms): 924 to 1,316 s each on 32 vCPUs (AMD EPYC).", "r²SCAN+rVV10 single point of a clean slab, with the search for lower states, in the DFT code (96 atoms): 2,422 s on 16 vCPUs (AMD EPYC).", "r²SCAN+rVV10 states of a free atom in the DFT code (1 atoms): 242 s on 8 vCPUs (AMD EPYC).", "r²SCAN+rVV10 single points for the adatom's vibrations in the DFT code, 6 runs (97 atoms): 1,199 to 3,114 s each on 16 vCPUs (AMD EPYC).", "PBEsol relaxation of a bulk metal in the DFT code (1 atoms): 8 s on 8 vCPUs (AMD EPYC).", "PBEsol relaxation of a clean slab, 2 runs (96 atoms): 67 to 348 s each on 16 vCPUs (AMD EPYC).", "PBEsol single point of a clean slab, with the search for lower states, in the DFT code (96 atoms): 370 s on 16 vCPUs (AMD EPYC).", "PBEsol states of a free atom in the DFT code (1 atoms): 30 s on 8 vCPUs (AMD EPYC).", "PBEsol points that settle a minimum, and its search for lower states, in the DFT code, 3 runs (97 atoms): 518 to 550 s each on 16 vCPUs (AMD EPYC).", "PBEsol points that settle a saddle, and its search for lower states, in the DFT code, 4 runs (97 atoms): 549 to 963 s each on 16 vCPUs (AMD EPYC).", "RPBE relaxation of a bulk metal in the DFT code (1 atoms): 9 s on 8 vCPUs (AMD EPYC).", "RPBE relaxation of a clean slab, 2 runs (96 atoms): 52 to 372 s each on 16 vCPUs (AMD EPYC).", "RPBE single point of a clean slab, with the search for lower states, in the DFT code (96 atoms): 360 s on 16 vCPUs (AMD EPYC).", "RPBE states of a free atom in the DFT code (1 atoms): 49 s on 8 vCPUs (AMD EPYC).", "RPBE points that settle a minimum, and its search for lower states, in the DFT code, 3 runs (97 atoms): 555 to 718 s each on 16 vCPUs (AMD EPYC).", "RPBE points that settle a saddle, and its search for lower states, in the DFT code, 4 runs (97 atoms): 572 to 922 s each on 16 vCPUs (AMD EPYC)."]}